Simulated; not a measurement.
{"subject": "Segregation of Ru in place of Mo to the coincidence interface of tetragonal MoSi2(110) with β-Si3N4(0001)", "series": ["Guests in place of Mo at the coincidence interface of tetragonal MoSi2(110) with β-Si3N4(0001), in which the guest changes", "Ru in place of Mo at the interfaces of MoSi2 (C11b), in which the other material or the faces that meet changes"], "method": "Plane-wave PAW r²SCAN, at a cutoff of 510 eV, with no spin–orbit coupling, zero-point energy or entropy. The periodic cell has 110 sites and one guest for every 0.53 nm² of the interface, 7.8 Å from its images. Its size is fixed, and its second interface, whose atoms are held, is 13.6 Å away across the MoSi2. The learned potential PET-MAD proposed forms at the interface from 36 starts. r²SCAN relaxed 6 of those forms, mostly the likeliest to be lowest. The perfect crystal, in a cell of 81 sites, was searched likewise. Throughout, the perfect crystal included, the guest replaces one Mo atom. It may prefer another sort of site, which isn't compared here. A guest beside a vacancy wasn't tried, and a large one may lie lower there. Nor was it tried on the sites of the Si3N4 or inside that, where it may lie lower. Relaxations ran to 0.015 eV/Å, looser than the program's default, on 6 k-points with a Gaussian smearing of 0.25 eV. Each energy is a single point on 42 k-points, at a smearing of 0.15 eV, with a search for lower electronic states, extrapolated to no smearing. In those the program solves a few k-points and interpolates to the rest, which isn't its default, and the search's trials take a coarser mesh. The other cells' meshes are about as dense. The other methods are such single points on r²SCAN's lowest structures, scaled to their own volume of MoSi2: PBEsol (480 eV, lengths × 0.9978) and RPBE (480 eV, lengths × 1.0101). Neighbours are an element's atoms up to 1.25 times as far as its nearest. A segregation energy is a form's energy less that of the guest's lowest form in the perfect crystal, so a negative one means that the interface binds it. The perfect crystal's lowest form was also relaxed in r²SCAN in a cell of 432 sites. That changes its lowest energy by -0.11 eV in r²SCAN, -0.09 eV in PBEsol and -0.08 eV in RPBE, and the segregation energies count from there. Whether the guest would dissolve or precipitate isn't tested.", "known_errors": "In our tests on 6 cases at interfaces, twice the area moved the lowest segregation energy by 0.04 eV on average (8% of the mean size, and at most 0.11 eV), and the change in the work of separation by 0.07 eV on average (8% of the mean size, and at most 0.18 eV). Harder searches on other potentials found a form over 0.05 eV lower, in the bulk or at the interface, in none of 20 random cases, and on the faces in 4 of 20. None of those tests had a compound wire or SiO2. In MoSi2 and WSi2 a defect's energy can converge slowly with the cell's size. So a weak binding's sign may differ at a lower coverage. ", "lab_check": "Too few measurements could be compared to pass or fail our segregation energies at interfaces. Against the only one, a loosely measured enthalpy at Al's interface with Al₂O₃, r²SCAN bound the guest too weakly, by 57% of the measured size.", "clean_interface": {"method": "r²SCAN", "surface_cells_of_wire_and_partner": [3, 1], "angle_between_their_shortest_lattice_vectors_deg": 29.9, "wire_strain_percent": 0, "partner_principal_strains_percent": [3.1, 2.8], "wire_thickness_A": 13.6, "partner_thickness_A": 12.1, "wire_atoms_in_a_full_layer": 9, "wire_atoms_added_at_the_interface": 0, "wires_outer_layers": [{"atoms": 9, "spacing_from_the_partners_first_layer_A": 2.05}], "pairs_across_the_interface": {"Mo-N": {"shortest_A": 2.8}, "Mo-Si": {"shortest_A": 2.46, "within_3.18_A": {"pairs_per_nm2": 5.6, "mean_A": 2.51}}, "Si-N": {"shortest_A": 1.77, "within_2.18_A": {"pairs_per_nm2": 7.5, "mean_A": 1.89}}, "Si-Si": {"shortest_A": 2.51, "within_2.66_A": {"pairs_per_nm2": 7.5, "mean_A": 2.57}}}, "work_of_separation_J_m2": 2.25, "work_of_adhesion_against_a_perfect_face_J_m2": 2.25, "work_of_parting_one_layer_within_the_wire_J_m2": 3.57, "found_by": "learned potentials' searches over translations and the number of the wire's formula units, with the lowest forms relaxed in r²SCAN. The orientation and termination were chosen, and the interface was kept sharp."}, "in_the_perfect_crystal": [{"form": "in place of Mo", "r²SCAN": {"site_without_the_guest": {"neighbours": "10 Si at a mean 2.60 Å and 4 Mo at a mean 3.20 Å", "Voronoi_volume_A3": 13.3}, "guest_to_neighbours_A": {"Si": [2.62, 2.62, 2.62, 2.62, 2.62, 2.62, 2.62, 2.62, 2.63, 2.63], "Mo": [3.18, 3.18, 3.18, 3.18]}, "guest_Voronoi_volume_A3": 13.5, "largest_move_of_the_host_A": 0.02, "guest_Bader_charge_e": -0.7, "guest_Hirshfeld_moment_muB": 0.0}, "PBEsol": {"guest_Hirshfeld_moment_muB": 0.0}, "RPBE": {"guest_Hirshfeld_moment_muB": 0.0}}], "at_the_interface": [{"form": "in place of Mo, 1.3 Å from the plane (the tightest site)", "such_places_per_nm2": 1.88, "r²SCAN": {"site_without_the_guest": {"neighbours": "9 Si at a mean 2.54 Å and 2 Mo at a mean 3.09 Å", "Voronoi_volume_A3": 13.1}, "guest_to_neighbours_A": {"Si": [2.43, 2.46, 2.47, 2.48, 2.51, 2.54, 2.55, 2.61, 2.99], "Mo": [3.07, 3.12], "N": [3.33, 3.4, 3.54, 3.66, 3.74]}, "guest_Voronoi_volume_A3": 13.2, "largest_move_of_the_host_A": 0.29, "guest_Bader_charge_e": -1.03, "guest_Hirshfeld_moment_muB": 0.0, "segregation_energy_eV": -2.4}, "PBEsol": {"guest_Hirshfeld_moment_muB": 0.0}, "RPBE": {"guest_Hirshfeld_moment_muB": 0.0}}, {"form": "in place of Mo, 1.2 Å from the plane (the roomiest site)", "such_places_per_nm2": 1.88, "r²SCAN": {"site_without_the_guest": {"neighbours": "9 Si at a mean 2.63 Å, 5 N at a mean 3.45 Å and 2 Mo at a mean 3.18 Å", "Voronoi_volume_A3": 14.4}, "guest_to_neighbours_A": {"Si": [2.43, 2.44, 2.49, 2.56, 2.57, 2.57, 2.6, 2.74, 2.75], "Mo": [3.06, 3.15], "N": [3.32, 3.44, 3.56, 3.56, 3.74]}, "guest_Voronoi_volume_A3": 13.6, "largest_move_of_the_host_A": 0.4, "guest_Bader_charge_e": -0.94, "guest_Hirshfeld_moment_muB": 0.0, "segregation_energy_eV": -2.24}}, {"form": "in place of Mo, 1.1 Å from the plane", "such_places_per_nm2": 1.88, "r²SCAN": {"site_without_the_guest": {"neighbours": "9 Si at a mean 2.63 Å, 2 N at a mean 3.14 Å and 2 Mo at a mean 3.23 Å", "Voronoi_volume_A3": 14.4}, "guest_to_neighbours_A": {"Si": [2.45, 2.45, 2.49, 2.5, 2.52, 2.56, 2.68, 2.69, 2.78], "Mo": [3.09, 3.15]}, "guest_Voronoi_volume_A3": 13.5, "largest_move_of_the_host_A": 0.51, "guest_Bader_charge_e": -1.02, "guest_Hirshfeld_moment_muB": 0.0, "segregation_energy_eV": -2.11}}, {"form": "in place of Mo, 3.4 Å from the plane", "such_places_per_nm2": 1.88, "r²SCAN": {"site_without_the_guest": {"neighbours": "10 Si at a mean 2.65 Å and 4 Mo at a mean 3.16 Å", "Voronoi_volume_A3": 13.7}, "guest_to_neighbours_A": {"Si": [2.48, 2.53, 2.55, 2.61, 2.61, 2.61, 2.64, 2.65, 2.66], "Mo": [3.09, 3.12, 3.12, 3.19]}, "guest_Voronoi_volume_A3": 13.6, "largest_move_of_the_host_A": 0.4, "guest_Bader_charge_e": -0.76, "guest_Hirshfeld_moment_muB": 0.0, "segregation_energy_eV": -1.25}}, {"form": "in place of Mo, 3.4 Å from the plane", "such_places_per_nm2": 1.88, "r²SCAN": {"site_without_the_guest": {"neighbours": "10 Si at a mean 2.66 Å and 4 Mo at a mean 3.18 Å", "Voronoi_volume_A3": 13.9}, "guest_to_neighbours_A": {"Si": [2.47, 2.5, 2.57, 2.59, 2.6, 2.61, 2.64, 2.64, 2.91], "Mo": [3.1, 3.11, 3.15, 3.29]}, "guest_Voronoi_volume_A3": 14.0, "largest_move_of_the_host_A": 0.38, "guest_Bader_charge_e": -0.72, "guest_Hirshfeld_moment_muB": 0.0, "segregation_energy_eV": -1.1}}, {"form": "in place of Mo, 3.4 Å from the plane", "such_places_per_nm2": 1.88, "r²SCAN": {"site_without_the_guest": {"neighbours": "10 Si at a mean 2.62 Å and 4 Mo at a mean 3.20 Å", "Voronoi_volume_A3": 13.5}, "guest_to_neighbours_A": {"Si": [2.48, 2.54, 2.54, 2.59, 2.6, 2.62, 2.62, 2.64, 2.65], "Mo": [3.1, 3.12, 3.18, 3.21]}, "guest_Voronoi_volume_A3": 13.7, "largest_move_of_the_host_A": 0.43, "guest_Bader_charge_e": -0.75, "guest_Hirshfeld_moment_muB": 0.0, "segregation_energy_eV": -1.0}}], "lowest_form": {"segregation_energy_eV": {"r²SCAN": -2.4, "PBEsol": -2.28, "RPBE": -2.18}, "agreement": "The methods agree on the sign. In r²SCAN, PBEsol and RPBE the interface binds the guest. They span 0.22 eV, or 9% of the largest."}, "cohesion": {"method": "The cell is parted between its two materials by 13 Å of vacuum, with a dipole correction, and relaxed. The change in the work of separation is the guest's energy on the faces less that in its lowest form at the interface (Rice and Wang's measure), so a positive one strengthens it and a negative one embrittles it. This is ideal brittle parting, with no plasticity, and it matters only as far as the guest gathers there. r²SCAN relaxed 5 of the potential's forms on the faces. The two materials stay joined at the cell's second interface.", "lab_check": "This sort missed its lab check, of the sign of a guest's effect on adhesion. With the guest in the lowest form that counted on either face, r²SCAN (in some cases r²SCAN+rVV10) had the right sign in 12 of 13 cases where it lowers a measured adhesion, and in 6 of 11 where it raises one (3 of 11 before we found values on oxides' faces unsound, and stopped counting them). With the guest kept on the wire's face those were 9 of 13 and 9 of 11. Most of the measurements are loose, and a bare face can be far more reactive than a real one.", "doubts": ["Some of these results are doubtful; see the notes after them."], "with_the_guest_on_the_face_of_the_wire": {"form": "in place of Mo, 0.3 Å beneath the outermost plane of the face of MoSi2", "r²SCAN": {"site_without_the_guest": {"neighbours": "8 Si at a mean 2.59 Å and 2 Mo at a mean 3.15 Å"}, "guest_to_neighbours_A": {"Si": [2.39, 2.39, 2.56, 2.56, 2.56, 2.56, 2.65, 2.65], "Mo": [3.03, 3.03]}, "largest_move_of_the_host_A": 0.06, "guest_Bader_charge_e": -0.98, "guest_Hirshfeld_moment_muB": 0.0, "change_in_work_function_eV": 0.33, "segregation_energy_eV": -1.69}, "PBEsol": {"guest_Hirshfeld_moment_muB": 0.0}, "RPBE": {"guest_Hirshfeld_moment_muB": 0.0}, "change_in_work_of_separation_eV_per_guest": {"r²SCAN": 0.71, "PBEsol": 0.65, "RPBE": 0.6}, "at_this_coverage": {"r²SCAN": {"J_m2": 0.21, "percent_of_the_clean_work": 9.5}}, "agreement": "The methods agree on the sign. In r²SCAN, PBEsol and RPBE it raises the work of separation of the interface. They span 0.11 eV, or 15% of the largest."}, "with_the_guest_on_the_face_of_the_other_material": {"form": "0.3 Å beyond the outermost plane of the face of Si3N4, with one Mo site left empty on the other face", "r²SCAN": {"site_without_the_guest": {"neighbours": "8 Si at a mean 2.59 Å and 2 Mo at a mean 3.15 Å"}, "guest_to_neighbours_A": {"N": [2.09, 2.17], "Si": [2.4, 2.72]}, "largest_move_of_the_host_A": 0.4, "guest_Bader_charge_e": 0.64, "guest_Hirshfeld_moment_muB": 2.32, "change_in_work_function_eV": -0.45, "segregation_energy_eV": 2.66}, "PBEsol": {"guest_Hirshfeld_moment_muB": 1.92}, "RPBE": {"guest_Hirshfeld_moment_muB": 2.09}, "change_in_work_of_separation_eV_per_guest": {"r²SCAN": 5.06, "PBEsol": 5.44, "RPBE": 5.05}, "at_this_coverage": {"r²SCAN": {"J_m2": 1.53, "percent_of_the_clean_work": 67.9}}, "agreement": "The methods agree on the sign. In r²SCAN, PBEsol and RPBE it raises the work of this parting, which isn't the easiest. They span 0.39 eV, or 7% of the largest."}, "notes_on_the_results": {"doubts": ["So its faces are metastable, and the value of a guest that disturbs them is unsure by up to about 0.3 eV.", "The bare Si3N4 is rough and soft. "]}}, "structure": {"about": "The lowest form at the interface, relaxed in r²SCAN, in Å, from the guest outwards. The interface is normal to z.", "cell": [[6.765, 3.918, 0.0], [-6.787, 3.918, 0.0], [-1.081, -1.004, 25.682]], "atoms": "Ru 0.00 0.00 0.00; Si -0.47 0.74 2.26; Si 1.07 0.69 -2.11; Si -0.04 -2.39 0.64; Si -1.16 -0.61 -2.11; Si 2.17 1.20 0.36; Si 2.16 -1.33 0.07; Si -2.26 -1.17 0.07; Si -0.04 2.59 0.27; Si -2.56 1.39 0.68; Mo 1.09 -1.91 -2.15; Mo -1.19 2.00 -2.08; N 0.17 2.45 2.24; N -2.19 1.05 2.38; N 0.01 -2.60 2.39; N 2.72 1.14 2.17; N -0.01 -0.06 3.74; Si 3.37 -0.62 -2.06; Si 1.06 3.31 -2.07; Si -3.43 0.69 -2.08; Si 0.66 -1.69 3.69; Mo -0.06 0.05 -4.36; Mo 3.34 1.99 -2.09; Mo 4.43 0.08 0.20; N 2.41 -1.46 3.55; Mo -4.58 -0.02 0.03; Si 3.09 0.17 3.62; Si 2.20 -1.27 -4.34; Si -0.08 2.65 -4.31; Si -3.29 1.07 3.69; Si -0.05 -2.58 -4.36; Si 2.21 1.36 -4.35; Si -2.32 -1.28 -4.33; Si -2.31 1.36 -4.33; Si -0.55 0.83 5.15; Si -4.76 -1.11 2.26; N 0.16 2.46 5.11; N 0.15 -2.51 5.15; N -4.32 -0.36 3.76; N -2.31 1.02 5.15; N 2.64 1.03 5.10; Si 5.59 0.68 -1.98; N 4.82 -0.08 3.80; Mo 4.46 0.04 -4.35; Si 5.78 -0.11 2.37; Mo -4.57 0.03 -4.35; N -0.06 -0.03 6.59; Si 1.06 0.70 -6.61; Si -1.19 -0.60 -6.63; Si 0.67 -1.65 6.58; Mo 1.07 -1.91 -6.60; Mo -1.21 2.01 -6.58; N 2.43 -1.46 6.55; Si -4.84 -1.27 5.15; Si 3.14 0.16 6.56; Si -3.30 1.02 6.58; Si 3.33 -0.60 -6.64; Si -3.47 0.70 -6.59; Si 1.06 3.32 -6.62; Mo 3.31 2.01 -6.60; Si 5.89 -0.03 5.19; N -4.33 -0.43 6.59; Si -0.54 0.83 8.03; N 4.90 -0.01 6.62; N 0.16 -2.50 8.01; N -2.31 1.01 8.02; N 0.17 2.46 8.06; N 2.67 1.03 8.01; Si 5.56 0.69 -6.62; Mo -0.08 0.05 -8.82; Si -0.08 2.67 -8.85; Si 2.18 1.35 -8.89; Si -2.36 1.36 -8.85; Si -0.07 -2.54 -8.90; Si -2.36 -1.26 -8.90; Si 2.17 -1.25 -8.99; Si -4.83 -1.27 8.03; N -0.03 -0.04 9.46; Si 0.68 -1.66 9.44; Mo 4.44 0.06 -8.84; N 2.45 -1.46 9.50; Mo -4.61 0.07 -8.82; Si 3.16 0.17 9.45; Si 5.90 -0.03 8.06; Si -3.28 1.03 9.47; N -4.32 -0.41 9.46; N 4.92 -0.03 9.51; Si -0.48 0.83 10.93; Si -1.23 -0.53 -11.04; N -2.22 1.04 10.86; N 0.18 -2.58 10.84; N 2.65 1.08 10.85; Mo -1.24 2.03 -10.97; N 0.18 2.45 11.05; Mo 1.03 -1.84 -11.18; Si 1.10 3.32 -11.01; Mo 3.32 2.01 -11.06; Si -0.87 -3.99 10.99; Si 0.84 0.85 -11.69; Si 3.39 -0.58 -11.32; Si -4.84 -1.22 10.92; Si -3.48 0.58 -11.71; N 0.06 -0.15 12.25; Si 0.72 -1.76 12.26; N 2.47 -1.45 12.35; Si 3.07 0.29 12.34; Si -3.14 1.05 12.34; Si 5.74 0.63 -11.49; N -4.28 -0.27 12.23; N 4.85 0.05 12.40"}, "run_times": ["relaxations with the learned potential PET-MAD, which propose the guest's sites, 3 runs (81 to 110 atoms): 60 to 135 s each on 16 vCPUs (AMD EPYC, Intel Xeon).", "r²SCAN relaxation, 24 runs (81 to 110 atoms): 51 to 801 s each on 8 vCPUs (AMD EPYC, AMD EPYC 9755, Intel Xeon, Intel Xeon 6975P-C).", "r²SCAN single point, with a search for lower electronic states, in the DFT code, 13 runs (81 to 110 atoms): 231 to 988 s each on 8 vCPUs (AMD EPYC, AMD EPYC 9755, Intel Xeon, Intel Xeon 6975P-C).", "PBEsol stresses of the perfect crystal, for its lattice, in the DFT code (3 atoms): 20 s on 16 vCPUs (AMD EPYC).", "PBEsol single point, with a search for lower electronic states, in the DFT code, 8 runs (81 to 110 atoms): 170 to 579 s each on 8 vCPUs (AMD EPYC, AMD EPYC 9755, Intel Xeon).", "RPBE stresses of the perfect crystal, for its lattice, in the DFT code (3 atoms): 19 s on 16 vCPUs (AMD EPYC).", "RPBE single point, with a search for lower electronic states, in the DFT code, 8 runs (81 to 110 atoms): 97 to 517 s each on 8 vCPUs (AMD EPYC, AMD EPYC 9755, Intel Xeon).", "r²SCAN single point, with a search for lower electronic states, in the DFT code, in which at least one calculation stopped for want of memory (110 atoms): 1,221 s on 8 vCPUs (AMD EPYC 9755).", "r²SCAN single point, with a search for lower electronic states, in the DFT code, 2 runs (110 atoms): 829 to 996 s each on 16 vCPUs (AMD EPYC, AMD EPYC 9755).", "PBEsol single point, with a search for lower electronic states, in the DFT code (110 atoms): 264 s on 16 vCPUs (AMD EPYC).", "RPBE single point, with a search for lower electronic states, in the DFT code (110 atoms): 332 s on 16 vCPUs (AMD EPYC).", "rev-vdW-DF2 stresses of the perfect crystal, for its lattice, in the DFT code (3 atoms): 36 s on 16 vCPUs (Intel Xeon).", "rev-vdW-DF2 single point, with a search for lower electronic states, in the DFT code, 2 runs (81 atoms): 118 to 126 s each on 8 vCPUs (AMD EPYC).", "r²SCAN relaxation (432 atoms): 15 s on one H100.", "r²SCAN single point, with a search for lower electronic states, in the DFT code, 2 runs (432 atoms): 69 to 109 s each on one H100.", "PBEsol single point, with a search for lower electronic states, in the DFT code, 2 runs (432 atoms): 30 to 31 s each on one H100.", "RPBE single point, with a search for lower electronic states, in the DFT code, 2 runs (432 atoms): 33 s each on one H100.", "rev-vdW-DF2 single point, with a search for lower electronic states, in the DFT code, 2 runs (432 atoms): 35 to 38 s each on one H100."]}